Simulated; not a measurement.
{"formula": "GdCrOS2", "space_group": "C2/m", "property": "band gap", "method": {"name": "HSE06, without phonons or spin–orbit coupling", "program": "dft", "known_error": "In our tests on 44 magnetic insulators of 3d metals, HSE06 missed the measured gap, mostly an edge of absorption, by 0.7 eV on average, and was usually too wide."}, "notes": ["Whether the gap is direct is judged in the zone of the magnetic cell, which is twice as large as the crystal's primitive cell and folds its bands.", "HSE06 with spin–orbit coupling isn't set up here for magnets.", "The remaining notes are on the crystal's structure and ground state.", "r²SCAN can choose the wrong magnetic order, or give one to a crystal that really has none."], "structure": {"cell": {"a": 11.404, "b": 3.627, "c": 7.818, "beta": 90.58}, "sites": [["Gd", "4i", 0.2353, 0, 0.2955], ["Cr", "2a", 0, 0, 0], ["Cr", "2d", 0, 0.5, 0.5], ["O", "4i", 0.333, 0, 0.5619], ["S", "4i", 0.0473, 0, 0.6993], ["S", "4i", 0.3616, 0, 0.9687]], "relaxed_in": "r²SCAN", "starting_structure": "a calculated one, made by putting other elements into a structure from the Materials Project or the Crystallography Open Database and relaxing it with the learned potential PET-OMat"}, "values": {"band_gap_eV": 1.42, "gap_type": "indirect", "least_direct_gap_eV": 1.95, "band_gap_with_spin_orbit_eV": null}, "ground_state": {"method": "r²SCAN", "program": "dft", "energy_above_hull_meV_per_atom": 1, "band_gap_eV": 0.83, "magnetic_order": "antiferromagnetic"}, "run_times": {"this_property": ["HSE06 single point with band energies (20 atoms, 30 k-points, bands at 7 k-points, spin-polarised): 60 s on 16 vCPUs (Intel Xeon)."]}}